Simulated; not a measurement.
{"formula": "Pd2AuZn9", "space_group": "P4/mmm", "property": "orbital make-up of the electronic states", "method": {"name": "r²SCAN, with Löwdin's projections of the states", "program": "our DFT code", "known_error": "In our tests on 61 crystals, our DFT code and VASP agreed within 0.05 eV on a centre and 1 point on a share nine times in ten, but another choice of orbitals often changes a share by 10 to 60% of itself, and typically moves a centre by 0.1 eV, or by 0.3 for an early metal's d and 0.7 for a metal's p."}, "notes": ["Our DFT code projects the states on free atoms' orbitals, made orthogonal by Löwdin's method, and our own script averages over energy, so counts and shares are approximate.", "A shell's centre is the mean energy of the middle 80% of its filled states, over all its element's atoms, and its marks are the means around their 10% and 90% points. Its count includes its share of the bonds, so a formally empty shell has one too.", "In our tests against measurement (in arXiv:1505.05245 and arXiv:2007.11150), r²SCAN put the d states of Zn and Cd 1.6 to 3.2 eV too high.", "Energies are from the Fermi level, and states are counted down to −12 eV, or −17 for Zn 3d. A shell may have gaps between its marks, so its centre is a mean and needn't be a level. Weight in a distant band can pull a mark far out, and the centre too.", "Densities of states are of both spins, and are converged to about 5%, except beside narrow peaks and in dips. Those at the Fermi level are averaged over about 0.1 eV, so beside a steep edge they take in its tail.", "These states are calculated without spin–orbit coupling, which would split Au 5d."], "caution": "Some of these results are doubtful; see the notes after them.", "structure": {"cell": {"a": 3.876, "c": 11.324}, "sites": [["Pd", "2g", 0, 0, 0.3378], ["Au", "1a", 0, 0, 0], ["Zn", "1c", 0.5, 0.5, 0], ["Zn", "2e", 0, 0.5, 0.5], ["Zn", "2h", 0.5, 0.5, 0.335], ["Zn", "4i", 0, 0.5, 0.1726]], "relaxed_in": "r²SCAN", "starting_structure": "a calculated one from the Alexandria database"}, "values": {"filled_shells": {"Pd 4d": {"electrons_per_atom": 9.6, "centre_eV": -3.64, "lower_mark_eV": -5.6, "upper_mark_eV": -2.2}, "Au 5d": {"electrons_per_atom": 9.8, "centre_eV": -5.55, "lower_mark_eV": -7.7, "upper_mark_eV": -4.2}, "Zn 3d": {"electrons_per_atom": 10.0, "centre_eV": -7.91, "lower_mark_eV": -8.5, "upper_mark_eV": -7.2}}, "states_at_the_fermi_level_per_eV_per_atom": 0.28, "mean_states_per_eV_per_atom_in_ranges_from_the_fermi_level": {"−1.5 to 0 eV": 0.3, "−0.3 to 0 eV": 0.27, "0 to 0.3 eV": 0.25, "0 to 1.5 eV": 0.24}, "shares_at_the_fermi_level_percent": {"Pd 4d": 10, "Zn 3d": 2, "Au 5d": 1, "the rest": 87}, "states_at_the_fermi_level_per_eV_per_atom_of_its_element": {"Pd 4d": 0.17, "Au 5d": 0.05, "Zn 3d": 0.006}}, "ground_state": {"method": "r²SCAN", "program": "our DFT code", "energy_above_hull_meV_per_atom": 28, "magnetic_order": "none"}, "notes_on_the_results": {"notes": ["Within 1.5 eV of the Fermi level the density of states, per eV and atom and averaged over about 0.1 eV, is highest (0.37) at −1.15 eV. Within 1.5 eV of the Fermi level it is lowest (0.19) at +0.90 eV.", "The rest of the states lies in shells that aren't named, such as most elements' outer s, or in no orbital, as between the atoms. At the Fermi level it is so large that the named shells are a poor description. Most metals' empty p shells aren't projected on, so their neighbours' counts and shares take in part of that weight."]}, "run_times": {"this_property": ["Our DFT code, r²SCAN single point with density of states (12 atoms, 324 k-points, 1,734-point k-mesh for the density of states): 20 s on 16 vCPUs (AMD EPYC)."]}}